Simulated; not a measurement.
{"formula": "CoFe5(PO4)6", "space_group": "R3", "property": "magnetic ground state among collinear orders", "method": {"name": "r²SCAN+U (U = 2.3 eV on Co and 2.5 eV on Fe)", "program": "dft", "known_error": "On oxides and halides with a U in our tests, it told rightly whether a magnet has a net moment or is an antiferromagnet in 158 of 184, missed measured ordered moments by 0.3 μB on average, and gave an order to 10 of 11 that really have none. Its competing phases and elements may have used any of our builds. Put on one zero, their energies agreed within 0.13 meV per atom in nine of ten, but about one magnetic run in fifty ended in another state."}, "notes": ["The moments are spins alone, and a site's is that within a sphere whose radius is about 0.4 of its atom's shortest bond.", "A label such as Fe1 counts that element's sites, in the structure's order.", "In our tests on oxides, the gap in r²SCAN with a U missed measured ones by 0.5 eV on average, and was about as often too wide as too narrow."], "caution": "Some of these results are doubtful; see the notes after them.", "structure": {"cell": {"a": 8.568, "c": 20.079}, "sites": [["Co", "3a", 0, 0, 0.0007], ["Fe", "3a", 0, 0, 0.1462], ["Fe", "3a", 0, 0, 0.2937], ["Fe", "3a", 0, 0, 0.5011], ["Fe", "3a", 0, 0, 0.6481], ["Fe", "3a", 0, 0, 0.7946], ["P", "9b", 0, 0.2977, 0.8983], ["P", "9b", 0.0348, 0.6667, 0.064], ["O", "9b", 0.0101, 0.1774, 0.5764], ["O", "9b", 0.0097, 0.8329, 0.075], ["O", "9b", 0.0118, 0.2057, 0.9611], ["O", "9b", 0.0107, 0.8063, 0.4595], ["O", "9b", 0.1393, 0.6773, 0.0019], ["O", "9b", 0.1425, 0.4613, 0.5032], ["O", "9b", 0.1667, 0.4883, 0.886], ["O", "9b", 0.1664, 0.6765, 0.3864]], "relaxed_in": "r²SCAN+U (U = 2.3 eV on Co and 2.5 eV on Fe)", "starting_structure": "a calculated one from the Alexandria database"}, "values": {"magnetic_order": "ferrimagnetic", "kind_of_order_is_decided_in_this_method": false, "net_moment_μB_per_formula_unit": 1.0, "magnetisation_T": 0.027, "site_moments_μB": {"Co": -3.02, "Fe1": 4.11, "Fe2": -3.97, "Fe3": 3.96, "Fe4": -4.11, "Fe5": 3.96, "O3": -0.11, "O4": 0.08, "O5": -0.08, "O6": 0.08}, "list_of_orders": [{"order": "the ground state's order (spins opposed in all of the Co–Fe1 pairs at 2.91 Å, all of the Fe4–Fe5 pairs at 2.94 Å and all of the Fe3–Fe4 pairs at 2.95 Å)", "energy_meV_per_magnetic_atom": -26}, {"order": "spins opposed in none of the Co–Fe1 pairs at 2.91 Å, all of the Fe4–Fe5 pairs at 2.94 Å and all of the Fe3–Fe4 pairs at 2.95 Å", "energy_meV_per_magnetic_atom": -22}, {"order": "spins opposed in all of the Co–Fe1 pairs at 2.91 Å, none of the Fe4–Fe5 pairs at 2.94 Å and all of the Fe3–Fe4 pairs at 2.95 Å", "energy_meV_per_magnetic_atom": -21}, {"order": "Co opposed to Fe (spins opposed in all of the Co–Fe1 pairs at 2.91 Å, none of the Fe4–Fe5 pairs at 2.94 Å and none of the Fe3–Fe4 pairs at 2.95 Å)", "energy_meV_per_magnetic_atom": -12.3}, {"order": "parallel spins", "energy_meV_per_magnetic_atom": 0}]}, "ground_state": {"method": "r²SCAN+U", "program": "dft", "energy_above_hull_meV_per_atom": 48}, "notes_on_the_results": {"notes": ["By their coarse meshes of k-points, the list's energies can be several meV off.", "Spins are opposed in all of the Co–Fe1 pairs at 2.92 Å and in all of the Fe4–Fe5 pairs at 2.94 Å.", "This is the lowest state found from 48 collinear starts. The list's distances and energies, per Co or Fe atom, are from rougher runs with fewer k-points, on the structure relaxed from parallel spins. With the two compared states relaxed and with the full k-points, this state lies 26 meV per Co or Fe atom below parallel spins. The list leaves out further states, from −21 up.", "The electrons with a U may settle in several states, and this is the lowest that a search found in this cell."]}}